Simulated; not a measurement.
{"material": "amorphous Sn₅₄Al₂₄Zn₂₂ oxide", "family": "amorphous oxide semiconductors", "design": {"base": "Sn", "second": "Al", "second_percent": 24, "third": "Zn", "third_percent": 22, "fourth": null, "fourth_percent": 0}, "nominal_atomic_percent": {"Al": 9.02, "O": 62.41, "Sn": 20.3, "Zn": 8.27}, "method": "One cell of this glass, which learned potentials quenched from the melt and DFT then relaxed. One cell's values scatter about the glass's. Springs kept the hot anions from pairing. So fast a quench leaves more disorder than a real glass has, and the composition may really crystallise or unmix. VASP then calculated the cells in r²SCAN+rVV10 at one k-point, without spin. A cell counts as relaxed if no force is over 0.15 eV/Å. A learned potential proposes how the ions follow a strain or a field, and directions in which it slides are pinned. That can leave one cell's modulus a fifth too high. The moduli are Voigt's averages, an upper bound. Neighbours are counted within 1.32 times the cation's usual distance to its three nearest anions, and their means are over the cations. The mean bond length averages each kind of bond's median. The formation energy is from the elements' crystals and molecules, whose runs had their own cutoff and k-meshes, with no correction. The electrons' responses are plain r²SCAN's. ε∞ is from our DFT code, by perturbation theory on a 3×3×3 mesh, with the cells as VASP had relaxed them. The ions' part of κ is VASP's, with Born charges from a finite field at one k-point. The spectrum is VASP's, of independent electrons on a 3×3×3 mesh, with the empty bands raised by HSE06's shift. Tauc's line is fitted where α is 30,000 to 200,000 per cm, and no gap is given where it ends well below the cells' lowest transitions. The index is at 633 nm, from our DFT code's ε∞, with that spectrum's dispersion.", "check_against_measurements": {"summary": "Against measurements on dense films and bulk glasses of oxides and oxynitrides, this method's mean error, and its root-mean-square error in a change, were: density 1% low and 5% (45 cases); Young's modulus 18% low and 21% (29 cases); index 1% high and 3% (34 cases); dielectric constant κ 3% low and 37% (76 cases); Tauc gap 13% low and 23% (31 cases, and 1 with no value). Over amorphous materials of all sorts, they were 1% high and 2% for 50 bond lengths, and 1% high and 13% for 53 coordination numbers. No formation energy or thermal conductivity was compared. Those cases had ε∞ from VASP's finite field at one k-point, so the index and κ with our DFT code's ε∞ haven't been compared with measurements.", "properties": {"density": {"bar": "met", "least_change_taken_as_resolved": "12%"}, "Young's modulus": {"bar": "missed, with an error in a change of 21% (23% among films), against a bar of 11% and 64% for predicting no change", "least_change_taken_as_resolved": "26%"}, "refractive index": {"bar": "missed, with an error in a change of 4.1% among films, against a bar of 3.5% and 19% for predicting no change", "least_change_taken_as_resolved": "7%"}, "dielectric constant κ": {"bar": "missed, with an error in a change of 37% (45% among films), against a bar of 15% and 90% for predicting no change", "least_change_taken_as_resolved": "57%"}, "mean bond length": {"bar": "missed, with an error in a change of 2.7% among films, against a bar of 2% and 22% for predicting no change", "least_change_taken_as_resolved": "4%"}, "mean coordination number": {"bar": "missed, with an error in a change of 13% (15% among films), against a bar of 10% and 69% for predicting no change", "least_change_taken_as_resolved": "17%"}}}, "atoms_in_the_cell": {"Al": 10, "O": 63, "Sn": 20, "Zn": 8}, "density_g_per_cm3": 5.706, "youngs_modulus_gpa": 141.943, "mean_coordination": 5.184, "mean_bond_length_angstrom": 1.989, "formation_energy_ev_per_atom": -2.081, "static_dielectric_constant": 12.487, "refractive_index": 2.003, "bulk_modulus_gpa": 124.266, "shear_modulus_gpa": 54.192, "electronic_dielectric_constant": 3.866, "hse06_gap_between_levels_at_gamma_ev": 2.928, "failures": [], "structure_from_the_learned_potential": {"cubic_cell_side_angstrom": 10.686, "positions_angstrom": {"Al": [[1.246, 3.589, 9.173], [3.711, 2.283, 2.355], [7.827, 0.584, 9.555], [8.876, 5.197, 7.059], [4.11, 7.602, 5.616], [10.44, 1.461, 8.98], [6.315, 2.705, 0.897], [6.135, 6.344, 7.823], [4.387, 4.274, 9.592], [0.196, 2.962, 6.079]], "O": [[0.387, 4.765, 10.073], [8.853, 6.377, 0.668], [7.186, 2.71, 7.934], [7.758, 8.856, 2.264], [6.541, 10.289, 4.08], [7.929, 3.358, 1.264], [10.682, 2.953, 4.101], [0.369, 2.767, 7.875], [8.16, 1.859, 4.365], [8.964, 0.543, 7.94], [0.558, 6.282, 4.287], [4.571, 0.277, 8.014], [2.866, 6.428, 6.282], [6.95, 9.894, 8.609], [0.443, 10.19, 0.368], [2.022, 0.548, 5.392], [10.385, 6.142, 7.231], [6.316, 1.321, 10.301], [6.413, 1.319, 2.161], [0.784, 0.1, 8.462], [2.035, 2.784, 2.33], [1.677, 10.648, 2.814], [9.807, 8.335, 9.041], [6.24, 5.942, 2.222], [4.082, 2.842, 6.245], [2.679, 4.37, 8.606], [9.607, 10.169, 3.602], [5.194, 7.702, 7.163], [7.325, 5.842, 6.491], [6.174, 3.719, 4.608], [10.11, 1.363, 1.967], [1.674, 8.599, 7.448], [4.228, 2.472, 9.312], [2.988, 9.586, 10.106], [1.569, 4.014, 5.728], [5.42, 9.466, 0.312], [6.122, 4.086, 10.33], [10.235, 8.835, 5.914], [8.624, 5.137, 8.803], [1.132, 7.225, 10.203], [5.003, 4.963, 7.976], [5.15, 6.645, 4.566], [4.189, 1.35, 3.785], [4.966, 3.384, 1.924], [10.303, 1.208, 5.897], [8.278, 10.013, 0.077], [9.229, 3.662, 6.276], [6.352, 1.049, 6.178], [2.365, 8.335, 4.677], [9.023, 1.885, 9.939], [3.313, 4.725, 3.715], [3.626, 5.054, 0.309], [8.637, 4.765, 3.48], [1.107, 2.097, 10.133], [0.47, 5.118, 2.033], [3.481, 1.121, 0.993], [6.604, 6.873, 9.46], [10.544, 8.049, 2.167], [7.562, 9.012, 6.231], [8.337, 7.081, 4.119], [2.96, 6.989, 1.846], [4.412, 9.413, 5.554], [4.273, 9.363, 2.647]], "Sn": [[0.813, 10.273, 6.556], [4.429, 0.43, 10.035], [1.357, 1.183, 1.183], [9.585, 6.331, 2.589], [9.029, 2.886, 2.822], [8.323, 1.826, 6.461], [9.561, 9.788, 1.598], [6.11, 9.997, 2.136], [6.835, 5.594, 4.355], [4.342, 5.428, 2.191], [10.009, 6.383, 9.615], [3.211, 10.221, 4.126], [5.286, 2.2, 7.616], [1.392, 4.363, 3.657], [0.933, 7.219, 6.07], [6.129, 1.761, 4.185], [5.789, 9.661, 6.973], [1.14, 9.038, 9.449], [8.176, 9.06, 4.36], [3.287, 4.553, 6.708]], "Zn": [[3.597, 8.575, 0.952], [7.036, 8.587, 10.089], [8.841, 9.166, 7.644], [1.78, 5.692, 0.543], [0.298, 0.861, 3.955], [1.572, 7.678, 3.038], [7.003, 5.733, 0.382], [8.057, 3.526, 9.677]]}}, "structure_relaxed_by_dft": {"cubic_cell_side_angstrom": 10.671, "positions_angstrom": {"Al": [[1.251, 3.58, 9.156], [3.709, 2.276, 2.35], [7.816, 0.581, 9.546], [8.86, 5.191, 7.051], [4.089, 7.594, 5.611], [10.427, 1.456, 8.972], [6.298, 2.703, 0.891], [6.124, 6.335, 7.811], [4.376, 4.267, 9.573], [0.19, 2.964, 6.07]], "O": [[0.382, 4.745, 10.061], [8.841, 6.381, 0.666], [7.181, 2.721, 7.913], [7.748, 8.834, 2.264], [6.538, 10.279, 4.083], [7.914, 3.357, 1.249], [10.662, 2.948, 4.096], [0.362, 2.763, 7.864], [8.139, 1.865, 4.354], [8.941, 0.544, 7.932], [0.55, 6.272, 4.272], [4.561, 0.275, 8.001], [2.852, 6.421, 6.28], [6.932, 9.884, 8.605], [0.441, 10.177, 0.354], [2.021, 0.55, 5.387], [10.371, 6.13, 7.225], [6.307, 1.322, 10.279], [6.401, 1.319, 2.154], [0.783, 0.101, 8.447], [2.035, 2.78, 2.33], [1.674, 10.619, 2.804], [9.796, 8.318, 9.026], [6.234, 5.95, 2.222], [4.077, 2.825, 6.231], [2.677, 4.368, 8.58], [9.598, 10.161, 3.602], [5.171, 7.691, 7.159], [7.312, 5.84, 6.485], [6.159, 3.728, 4.611], [10.094, 1.358, 1.953], [1.668, 8.586, 7.434], [4.208, 2.464, 9.303], [2.986, 9.576, 10.088], [1.567, 4.003, 5.717], [5.42, 9.449, 0.313], [6.104, 4.074, 10.31], [10.212, 8.821, 5.896], [8.611, 5.125, 8.793], [1.137, 7.21, 10.191], [5.004, 4.944, 7.954], [5.137, 6.629, 4.569], [4.18, 1.346, 3.781], [4.965, 3.382, 1.936], [10.282, 1.21, 5.893], [8.275, 9.999, 0.078], [9.21, 3.662, 6.264], [6.343, 1.046, 6.17], [2.362, 8.322, 4.676], [9.018, 1.874, 9.937], [3.3, 4.732, 3.718], [3.618, 5.037, 0.308], [8.616, 4.757, 3.466], [1.116, 2.093, 10.117], [0.454, 5.095, 2.024], [3.478, 1.12, 0.99], [6.601, 6.862, 9.442], [10.533, 8.044, 2.161], [7.546, 9.002, 6.227], [8.332, 7.072, 4.126], [2.967, 6.979, 1.85], [4.405, 9.4, 5.544], [4.269, 9.347, 2.645]], "Sn": [[0.803, 10.259, 6.543], [4.425, 0.419, 10.02], [1.36, 1.176, 1.179], [9.572, 6.326, 2.585], [9.018, 2.882, 2.807], [8.309, 1.822, 6.448], [9.553, 9.78, 1.6], [6.106, 9.983, 2.14], [6.831, 5.596, 4.35], [4.339, 5.419, 2.192], [9.997, 6.368, 9.601], [3.204, 10.204, 4.119], [5.282, 2.2, 7.614], [1.384, 4.355, 3.649], [0.923, 7.209, 6.053], [6.113, 1.769, 4.183], [5.776, 9.648, 6.963], [1.144, 9.022, 9.433], [8.171, 9.049, 4.362], [3.29, 4.546, 6.678]], "Zn": [[3.608, 8.555, 0.944], [7.044, 8.564, 10.084], [8.812, 9.149, 7.649], [1.78, 5.678, 0.543], [0.307, 0.864, 3.952], [1.575, 7.677, 3.025], [7.002, 5.71, 0.381], [8.052, 3.515, 9.668]]}}, "run_times": ["r²SCAN response to a field in our DFT code, 4 runs (96 to 101 atoms): 24 to 40 s each on one H100."]}